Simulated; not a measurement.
{"conductor": "Al (fcc)", "space_group": "Fm-3m (225)", "shape": "a free-standing wire along [100]", "atoms_in_the_bare_cut's_repeat": "Al6", "nominal_diameter_nm_at_r²SCAN's_lattice": 0.55, "series": ["The wires of Al (fcc) along [100]"], "about": "The ballistic conductance counts the channels that are open along the current, with the atoms at rest. It's the most that this perfect periodic structure could pass, with ideal contacts, and isn't a resistivity: a real line conducts far less once it's longer than a mean free path, and roughness can scatter its surface's states most.", "method": "Plane-wave PAW DFT in VASP, in r²SCAN, PBEsol and RPBE, at 450 eV, with the datasets Al, about 11 Å of vacuum and no dipole correction. The structure is r²SCAN's, and in PBEsol and RPBE it's scaled evenly to that method's own bulk volume, without being relaxed again. The self-consistent run, which gives the work function, has a Gaussian smearing of 0.06 eV, and k-points that span 60 Å or more. In its fixed potential we took the bands and their slopes at 70 k-points in r²SCAN, on a mesh that is 10 times as fine near the Fermi level. Our own script then continued each level linearly across its cell of that mesh, found the chemical potential at 300 K, and averaged the number of open channels over the electrons' energies. The bulk's values are calculated likewise, along the same direction. The nominal diameter and cross-section are those of a cylinder that holds the conductor's atoms at the bulk's mean volume for an atom. The excess energy is at 0 K, over as much of the bulk crystal as its atoms make. 1 fΩ m² is 10⁻¹⁵ Ω m², and one quantum is 77.5 µS.", "structure_found_by": "Of the round cuts of about this diameter through the crystal, we took the one that breaks the fewest bonds for its girth, by a count of bonds and not by DFT. It keeps r²SCAN's bulk lattice along its axis, in the shortest repeat. PBEsol relaxed all its atoms, both as cut and from a shaken start with no symmetry. The shaken one ended no lower, to within 4 meV, so r²SCAN then relaxed the other. Longer repeats and other packings weren't searched, so it needn't be the lowest form, and a real wire might reconstruct or break up. r²SCAN's relaxation has 0.1 eV of smearing, and k-points that span 40 Å or more. With those it also tried a start with parallel moments and one with mixed signs. No moment of 0.1 μB stayed that lowers the cell by 3 meV, so the final runs start with no spin. r²SCAN was also searched again with its final run's settings, from parallel and mixed moments, and the lowest settled state is taken if it's over 3 meV lower, in that method alone and with no further relaxation.", "tests": "Our sums gave free electrons' exact conductance within 1% in one, two and three dimensions, but they can miscount at a node or a small gap, usually upwards, unless the mesh there is very fine. Several metals' bulk conductances are within about 1% of those that a second code, our DFT code, gave by another method, and CoSi's and CuAl2's within 3%. A finer mesh moved most tested bulks' by at most about 1%. In six wires, of Cu, Ru, Mo, NiAl, CoSi and NbAs, a cutoff of 600 eV, 5 Å more vacuum or denser k-points in the self-consistent run moved r²SCAN's conductance by at most 1.3%, its excess energy by 0.2% and its work function by 0.09 eV (2%). Two other settings matter more. ", "lab_check": "The conductance hasn't been checked against measurements. The work functions missed our check, on 24 clean faces of ten elements, in films of 1.5 nm or more, against Derry, Kern and Worth's recommended values (as arXiv:1902.07811 quotes them). On average r²SCAN's were 0.28 eV (5.9%) off, PBEsol's 0.20 eV (4.2%) and RPBE's 0.41 eV (8.7%), mostly too low, where our mark was 5%. Their changes between faces were 38 to 43% off, against a mark of 35%, though about 89% had the right sign.", "doubts": ["Some of these results are doubtful; see the notes after them."], "results": {"r²SCAN": {"ballistic_conductance_along": {"[100]": {"in_quanta_of_2e2_over_h": 5.0, "per_area_of_the_cross_section_per_fOhm_m2": 1.62, "the_bulk's_per_fOhm_m2": 1.48, "over_the_bulk's": 1.1, "quanta_with_the_chemical_potential_shifted_by_eV": {"-0.2": 5.0, "-0.1": 5.0, "+0.1": 5.03, "+0.2": 5.55}, "conductivity_over_the_bulk's_if_all_states_had_one_lifetime": 1.07}}, "density_of_states_at_the_chemical_potential_per_eV_and_atom_of_the_conductor": 0.322, "the_bulk's_density_of_states": 0.375, "work_function_eV": 3.79, "excess_energy_eV_per_atom": 0.91, "excess_energy_per_nominal_surface_J_m2": 1.27}, "PBEsol": {"lengths_scaled_by": 1.0072, "ballistic_conductance_along": {"[100]": {"in_quanta_of_2e2_over_h": 5.03, "per_area_of_the_cross_section_per_fOhm_m2": 1.61, "the_bulk's_per_fOhm_m2": 1.55, "over_the_bulk's": 1.04, "quanta_with_the_chemical_potential_shifted_by_eV": {"-0.2": 5.0, "-0.1": 5.0, "+0.1": 5.64, "+0.2": 6.08}, "conductivity_over_the_bulk's_if_all_states_had_one_lifetime": 0.993}}, "density_of_states_at_the_chemical_potential_per_eV_and_atom_of_the_conductor": 0.354, "the_bulk's_density_of_states": 0.405, "work_function_eV": 3.77, "excess_energy_eV_per_atom": 0.931, "excess_energy_per_nominal_surface_J_m2": 1.28}, "RPBE": {"lengths_scaled_by": 1.0187, "ballistic_conductance_along": {"[100]": {"in_quanta_of_2e2_over_h": 5.04, "per_area_of_the_cross_section_per_fOhm_m2": 1.58, "the_bulk's_per_fOhm_m2": 1.53, "over_the_bulk's": 1.03, "quanta_with_the_chemical_potential_shifted_by_eV": {"-0.2": 5.0, "-0.1": 5.0, "+0.1": 5.64, "+0.2": 6.06}, "conductivity_over_the_bulk's_if_all_states_had_one_lifetime": 0.969}}, "density_of_states_at_the_chemical_potential_per_eV_and_atom_of_the_conductor": 0.364, "the_bulk's_density_of_states": 0.411, "work_function_eV": 3.71, "excess_energy_eV_per_atom": 0.745, "excess_energy_per_nominal_surface_J_m2": 1.0}}, "agreement_on_the_conductance_per_area": {"[100]": {"range_across_methods_as_percent_of_their_mean": 3, "it_is": "within 3% of the bulk's in at least one method"}}, "inside_the_wire": {"about": "In r²SCAN. The shares of the conductance along [100] weigh each state by its projections on the atoms' spheres, which favour d orbitals.", "a_bond_joins_atoms_of_the_ideal_cut_within_A": 3.38, "percent_of_the_bulk's_bonds_lost": 50, "mean_change_in_a_bond's_length_percent": -0.4, "widest_distance_across_between_nuclei_A": 3.4, "percent_of_atoms_that_lost_a_bond": 100, "percent_of_the_conductance_on_those": 100}, "structure_in_r²SCAN": {"repeat_A": [[3.9884, 0.0, 0.0]], "currents'_directions": {"[100]": [1.0, 0.0, 0.0]}, "atoms_A": [["Al", 0.0, 2.699, 5.535], ["Al", 1.994, 5.05, 7.889], ["Al", 1.994, 4.308, 5.093], ["Al", 1.994, 2.258, 7.146], ["Al", 0.0, 5.493, 6.278], ["Al", 0.0, 3.442, 8.33]]}, "notes_on_the_results": {"doubts": ["An atom moved by 0.7 Å from the ideal cut, so this has partly rebuilt itself, and may no longer have the named faces or the crystal's packing."]}, "run_times": ["r²SCAN relaxation of a bulk crystal, in VASP, 2 runs (1 atoms): 12 to 28 s each on 16 vCPUs (AMD EPYC).", "r²SCAN bands of a bulk crystal, in VASP (1 atoms): 173 s on 16 vCPUs (AMD EPYC).", "PBEsol relaxation of a bulk crystal, in VASP, 2 runs (1 atoms): 6 to 7 s each on 16 vCPUs (AMD EPYC).", "PBEsol bands of a bulk crystal, in VASP (1 atoms): 65 s on 16 vCPUs (AMD EPYC).", "RPBE relaxation of a bulk crystal, in VASP, 2 runs (1 atoms): 6 to 8 s each on 16 vCPUs (AMD EPYC).", "RPBE bands of a bulk crystal, in VASP (1 atoms): 56 s on 16 vCPUs (AMD EPYC).", "PBEsol relaxation of a wire, in VASP, 2 runs (6 atoms): 21 to 24 s each on 16 vCPUs (AMD EPYC).", "r²SCAN relaxation of a wire, in VASP (6 atoms): 226 s on 16 vCPUs (AMD EPYC).", "r²SCAN single point of a wire, in VASP, 4 runs (6 atoms): 44 to 86 s each on 16 vCPUs (AMD EPYC, Intel Xeon).", "r²SCAN bands of a wire, in VASP (6 atoms): 324 s on 16 vCPUs (AMD EPYC).", "r²SCAN single point of a bulk crystal, in VASP (1 atoms): 42 s on 16 vCPUs (AMD EPYC).", "PBEsol bands of a wire, in VASP (6 atoms): 110 s on 16 vCPUs (AMD EPYC).", "PBEsol single point of a bulk crystal, in VASP (1 atoms): 12 s on 16 vCPUs (AMD EPYC).", "RPBE bands of a wire, in VASP (6 atoms): 81 s on 16 vCPUs (AMD EPYC).", "RPBE single point of a bulk crystal, in VASP (1 atoms): 36 s on 16 vCPUs (Intel Xeon)."]}